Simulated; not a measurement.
{"formula": "Zn2P2S6", "space_group": "R-3", "property": "one free layer's structure and bands, and the energy to peel it off the crystal", "method": {"name": "r²SCAN+rVV10, with HSE06 for the gap that is marked so", "program": "dft", "known_error": "In our tests its exfoliation energies lay within the wide scatter of measurements for three crystals and 35% under the one measurement for a fourth, the gaps of 11 monolayers were on average a fifth narrower than tunnelling spectra give on a substrate (which itself narrows them), and the ionisation energies of three dichalcogenides were within 0.15 eV of the usual values on a substrate, so that with the narrow gaps their affinities came out 0.4 to 0.6 eV too large, while wide-gap BN's ionisation energy was 1.5 eV too small. Those tests were all without HSE06."}, "notes": ["The layer's values leave out spin–orbit coupling.", "The shortest contact between the crystal's layers is S–S.", "The layer was relaxed with about 14 Å of vacuum between its images, keeping its symmetry, and wasn't tested for distortions or unstable vibrations. Its cell is converged to about 0.3% by its stress, with any steps made between relaxations in fixed cells.", "The space group and the ground state are the bulk crystal's, as are the sizes of the errors in the later notes, though their warnings about the method hold for the layer too.", "The remaining notes are on the crystal's structure and ground state.", "The gap in r²SCAN+rVV10 is typically 20 to 30% too narrow, by our tests."], "caution": "Some of these results are doubtful; see the notes after them.", "structure": {"free_layer": {"layer_group_in_its_standard_setting": "p-31m", "cell": {"a": 5.946, "b": 5.946, "gamma": 120.0}, "columns": ["element", "x", "y", "height_Å"], "atoms": [["Zn", 0.3333, 0.6667, 0.0], ["Zn", 0.6667, 0.3333, 0.0], ["P", 0.0, 0.0, -1.095], ["P", 0.0, 0.0, 1.095], ["S", 0.0, 0.6693, -1.599], ["S", 0.3307, 0.3307, -1.599], ["S", 0.6693, 0.0, -1.599], ["S", 0.0, 0.3307, 1.599], ["S", 0.3307, 0.0, 1.599], ["S", 0.6693, 0.6693, 1.599]], "relaxed_in": "r²SCAN+rVV10"}, "bulk_crystal": {"cell": {"a": 5.946, "c": 19.301}, "sites": [["Zn", "6c", 0, 0, 0.167], ["P", "6c", 0, 0, 0.4431], ["S", "18f", 0.0009, 0.3315, 0.5827]], "relaxed_in": "r²SCAN+rVV10", "starting_structure": "a calculated one from the Open Quantum Materials Database"}}, "values": {"exfoliation_energy_meV_per_Å2": 16.8, "exfoliation_energy_meV_per_atom": 52, "layer_band_gap_eV": 2.71, "layer_gap_is_direct": false, "layer_least_direct_gap_eV": 2.94, "layer_valence_top_at": "K", "layer_conduction_bottom_at": "Γ", "layer_band_gap_hse06_eV": 3.39, "layer_ionisation_energy_eV": 6.34, "layer_electron_affinity_eV": 3.63, "layer_magnetic_order": "none", "layer_thickness_between_outermost_nuclei_Å": 3.2, "layer_strain_when_freed_percent": 0.0, "layer_spacing_in_the_crystal_Å": 6.43, "shortest_contact_between_layers_Å": 3.8}, "ground_state": {"method": "r²SCAN+rVV10", "program": "dft", "energy_above_hull_meV_per_atom": 0, "magnetic_order": "none"}, "notes_on_the_results": {"notes": ["Where the edges lie is less sure than the gap, since other valleys may come close.", "In HSE06, by the DFT code, at the same positions and without spin–orbit coupling, the layer's gap is 3.39 eV, indirect by 0.25 eV. The crystal's gap in HSE06 is 3.23 eV."]}, "run_times": {"this_property": ["r²SCAN+rVV10 single point, 7 runs (10 atoms): from 7 s to 12 s (both of those: 80 k-points) on 4 vCPUs (AMD EPYC), summing to 72 s.", "r²SCAN+rVV10 relaxation in a fixed cell (10 atoms, 16 k-points, cell with vacuum, 4 steps): 11 s on 4 vCPUs (AMD EPYC).", "r²SCAN+rVV10 single point with band energies, 6 runs (10 atoms, 16 k-points, cell with vacuum): from 10 s to 15 s (both of those: bands at 14 k-points) on 4 vCPUs (AMD EPYC), summing to 76 s.", "HSE06 single point with band energies, 2 runs (10 atoms): 17 s (4×4×4 k-mesh, bands at 4 k-points) and 34 s (32 k-points, bands at 3 k-points, cell with vacuum) on 16 vCPUs (AMD EPYC).", "Together these used 24 vCPU-minutes."]}}